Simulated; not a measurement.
{"formula": "HfH2Se", "space_group": "R3m", "property": "refractive index and optical absorption", "method": {"name": "r²SCAN by independent particles, moved to HSE06's gap, without excitons, local fields, phonons or spin–orbit coupling", "program": "dft", "known_error": "In our tests on 54 crystals with direct gaps over 1.2 eV, it missed the refractive index measured below the gap by 3% on average, while Abbe numbers were about a quarter too high, and absorption near the edge was often only half the measured."}, "notes": ["The onsets share the error of HSE06's gap. In our tests on 150 semiconductors to which it gave 1 to 4 eV, HSE06 missed the measured gap by 0.3 eV on average, and was up to about 1 eV too narrow in ionic ones.", "The remaining notes are on the crystal's structure and ground state.", "With spin–orbit coupling a gap in r²SCAN is usually too narrow, so it needn't be nearer the real one than the gap without."], "caution": "Some of these results are doubtful; see the notes after them.", "values": {"refractive_index_at_long_wavelengths": 3.59, "electronic_permittivity": 12.9, "refractive_index_at_589_nm": 3.19, "refractive_index_at_589_nm_by_polarisation": {"across c": 3.09, "along c": 3.64}, "birefringence_at_long_wavelengths": 0.573, "birefringence_at_589_nm": 0.553, "abbe_number": null, "onset_of_direct_absorption_at_1_per_μm_eV": 1.32, "onset_above_band_gap_eV": 0.17, "onset_of_direct_absorption_at_10_per_μm_eV": 1.42, "direct_absorption_at_589_nm_per_μm": 28, "efficiency_of_an_ideal_solar_cell_0.5_μm_thick_by_direct_absorption_percent": 27.9}, "structure": {"cell": {"a": 3.474, "c": 13.732}, "sites": [["Hf", "3a", 0, 0, 0], ["H", "3a", 0, 0, 0.3126], ["H", "3a", 0, 0, 0.6118], ["Se", "3a", 0, 0, 0.7974]], "relaxed_in": "r²SCAN", "starting_structure": "a calculated one from the Open Quantum Materials Database"}, "ground_state": {"method": "r²SCAN", "program": "dft", "energy_above_hull_meV_per_atom": 0, "magnetic_order": "none"}, "notes_on_the_results": {"notes": ["Every transition is moved up by 0.36 eV, which makes the least direct gap 1.32 eV, as in HSE06. The band gap in HSE06 is 1.15 eV, and without phonons nothing is absorbed between the two.", "The transition across r²SCAN's least direct gap, at Γ, is allowed: its Kane energy 2|p|²/m is 10.77 eV, as a mean over polarisations (16 across c and 0.00 along c). That is summed over the 2 transitions within about 0.03 eV of the lowest.", "Some polarisation reaches 1 per μm at 1.32 eV, and at 1.70 eV all of them do, a spread of 0.38 eV. By axis, it is first reached at 1.32 eV across c and 1.70 eV along c.", "Up to 8 eV, the mean ε₂, smoothed by 0.1 eV, has peaks of 13 at 1.7 eV, 13 at 5.4 eV and 10 at 7.0 eV.", "Light of 589 nm lies above the direct gap, so the index there is the real part of a complex one, which we haven't tested and which can change fast with the wavelength. The mean index doesn't rise from 656 nm to 486, where it is 3.43 and 3.06, so it has no Abbe number.", "Sunlight (AM1.5G) offers 42.2 mA/cm² above the band gap of 1.15 eV, of which a film 500 nm thick on a mirror, with no reflection at its front, absorbs 35.4 by direct transitions. With only the radiative loss of a perfect absorber with that gap, a film's efficiency would be 27.9%.", "Spin–orbit coupling, which is left out, narrows the least direct gap by 0.06 eV, and may move the onsets by as much.", "The remaining notes are on the crystal's structure and ground state.", "At its size, the gap in r²SCAN is typically 20 to 40% too narrow, by our tests, and can be under half the real one."]}, "run_times": {"this_property": ["HSE06 single point with band energies (4 atoms, 320 k-points, bands at 4 k-points): 23 s on 16 vCPUs (Intel Xeon).", "r²SCAN single point with independent-particle optics (4 atoms, 700 k-points, 175-point k-mesh for the optics, 39 bands, k·p interpolation between the k-points): 12 s on 4 vCPUs (AMD EPYC).", "r²SCAN single point with independent-particle optics (4 atoms, 700 k-points, 1 k-point for the optics, 11 empty bands): 5 s on 4 vCPUs (AMD EPYC).", "Together these used 7.3 vCPU-minutes."]}}